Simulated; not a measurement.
{"formula": "MoMn2", "space_group": "Fd-3m", "property": "Bader charges", "method": {"name": "r²SCAN, with Bader's analysis of the density", "program": "our DFT code", "known_error": "In our tests on over 100 crystals, our DFT code's and VASP's mean charges of an element differed by 0.01 e in the median, and by about 0.3 e at most, in perchlorates, where our DFT code's match a calculation with all the electrons."}, "notes": ["A Bader charge is not an oxidation state: in a salt it's usually smaller, and in an alloy it also counts how the atoms share the space.", "Our own script averages the atoms' charges, and gives any maximum of the density on a bond between two like atoms of a non-metal or metalloid to those atoms.", "Electrons between the atoms, as in an electride, count as an atom's unless the density has a maximum there.", "The remaining notes are on the crystal's structure and ground state.", "r²SCAN can give a metal moments that are too large, or that the real one lacks, and can choose the wrong order."], "caution": "The crystal's structure or ground state is in some doubt; see the notes after the results.", "structure": {"origin_choice": 2, "cell": {"a": 6.901}, "sites": [["Mo", "8a", 0.125, 0.125, 0.125], ["Mn", "16d", 0.5, 0.5, 0.5]], "relaxed_in": "r²SCAN", "starting_structure": "a calculated one from the Open Quantum Materials Database"}, "values": {"mean_charges_e": {"Mo": 0.12, "Mn": -0.06}, "mean_basin_volumes_Å3": {"Mo": 16.8, "Mn": 12.2}}, "ground_state": {"method": "r²SCAN", "program": "our DFT code", "energy_above_hull_meV_per_atom": 128, "magnetic_order": "antiferromagnetic"}, "notes_on_the_results": {"notes": ["The remaining notes are on the crystal's structure and ground state.", "Another structure of this formula, one built by analogy with a form of MoFe₂, in space group P6_3/mmc, lies 29 meV per atom below the crystal.", "In its magnetic order, a distortion strains the crystal by up to 0.5% and shifts atoms by up to 0.06 Å, which is averaged out in the structure that is given."]}, "run_times": {"this_property": ["Our DFT code, r²SCAN single point with Bader charges (12 atoms, 490 k-points, spin-polarised): 32 s on 16 vCPUs (AMD EPYC)."]}}